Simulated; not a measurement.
{"formula": "CsLi2Cd2F7", "space_group": "Imm2", "property": "relaxed structure and formation energy", "method": {"name": "r²SCAN", "program": "dft", "known_error": "On oxides and halides in our tests, it missed measured formation enthalpies by 0.07 eV per atom and volumes by 1% on average. Its competing phases and elements may have used any of our builds. Put on one zero, their energies agreed within 0.13 meV per atom in nine of ten, but about one magnetic run in fifty ended in another state."}, "notes": ["A learned potential took the relaxation's first steps, and DFT finished it. No distortion of lower symmetry was looked for, except any that an order of spins or orbitals brings, so the crystal may be unstable against one.", "The hull is built from a list of measured and predicted phases of these elements, in the same method. Most of those were relaxed by a learned potential and then loosely by DFT, which in a few left the potential's cell as it was.", "A label such as F1 counts that element's sites, in the structure's order.", "The formation energy is relative to bcc Cs, bcc Li, hcp Cd and F₂ molecules.", "Our list of phases has no other structure of this formula, so none was compared.", "The gap of a halide in r²SCAN is typically 25 to 35% too narrow, by our tests."], "values": {"formation_energy_eV_per_atom": -2.739, "energy_above_hull_meV_per_atom": 80, "cohesive_energy_eV_per_atom": 3.75, "band_gap_eV": 4.33, "gap_is_direct": false, "least_direct_gap_eV": 5.56, "density_g_per_cm3": 4.86, "volume_Å3_per_atom": 14.38, "magnetic_order": "none", "dimensions_of_bonding": 3, "is_polar": true, "nearest_neighbours_Å": {"Li–F": 2.03, "Cd–F": 2.19, "Cs–F": 3.11}, "neighbours": {"Cs": "12 F at 3.11 to 3.25 Å [CsF₁₂ cuboctahedron]", "Li": "6 F at 2.03 to 2.39 Å [LiF₆ octahedron, uneven bonds, angles 85 to 95°]", "Cd": "6 F at 2.19 to 2.22 Å [CdF₆ octahedron, angles 84 to 94°]", "F1": "2 Cd at 2.22 Å (180° apart) and 4 Cs (2 at 3.11 and 2 at 3.12 Å)", "F2 and F4": "1 Li at 2.07 Å, 2 Cd at 2.20 to 2.22 Å and 2 Cs at 3.23 to 3.25 Å", "F3": "4 Li (1 at 2.03, 2 at 2.21 and 1 at 2.39 Å) and 1 Cd at 2.19 Å"}, "shortest_distances_of_other_pairs_Å": {"Li–Cd": 3.07, "Li–Li": 3.11, "Cs–Cd": 3.82}, "lowest_mixture_of_other_formulas": [{"formula": "CsCdF3", "space_group": "Pm-3m", "share_of_atoms": 0.417, "formation_energy_eV_per_atom": -2.729, "structure_is_from": "the Materials Project"}, {"formula": "LiF", "space_group": "Fm-3m", "share_of_atoms": 0.333, "formation_energy_eV_per_atom": -3.171, "structure_is_from": "the Materials Project"}, {"formula": "CdF2", "space_group": "Fm-3m", "share_of_atoms": 0.25, "formation_energy_eV_per_atom": -2.495, "structure_is_from": "the Materials Project"}], "energy_above_that_mixture_meV_per_atom": 80}, "structure": {"cell": {"a": 4.395, "b": 17.784, "c": 4.414}, "sites": [["Cs", "2a", 0, 0, 0], ["Li", "4d", 0, 0.2502, 0.4796], ["Cd", "4d", 0, 0.3754, 0.9994], ["F", "2b", 0, 0.5, 0.0005], ["F", "4d", 0, 0.1338, 0.5011], ["F", "4d", 0, 0.2524, 0.0203], ["F", "4d", 0, 0.3667, 0.5007]], "relaxed_in": "r²SCAN", "before_relaxation": {"source": "a calculated one from the Alexandria database", "space_group": "Imm2", "cell": {"a": 4.471, "b": 18.158, "c": 4.493}, "sites": [["Cs", "2a", 0, 0, 0], ["Li", "4d", 0, 0.2503, 0.48], ["Cd", "4d", 0, 0.3757, 0.9995], ["F", "2b", 0, 0.5, 0.0008], ["F", "4d", 0, 0.1331, 0.5003], ["F", "4d", 0, 0.2535, 0.0184], ["F", "4d", 0, 0.3674, 0.5008]]}}, "notes_on_the_results": {"notes": ["Through its 6 F, Li shares edges with 4 Li and 4 Cd, and corners with 4 Li (Li–F–Li 170 to 178°). Through its 6 F, Cd shares edges with 4 Li, and corners with 5 Cd (Cd–F–Cd 172 to 180°). That count leaves out Cs.", "No moments survive from a start with parallel spins.", "The band gap is indirect, from the zone-boundary point k = (0.5, 0, 0.5) to Γ. The least direct gap lies at Γ. Here k is in the reciprocal axes of the conventional cell."]}, "run_times": {"relaxation_and_ground_state": ["The learned potential PET-MAD, first guess at the structure, which DFT may not use (12 atoms): 17 s on 4 vCPUs (AMD EPYC).", "r²SCAN single point (12 atoms, 64 k-points, spin-polarised): 17 s on 4 vCPUs (Intel Xeon).", "r²SCAN relaxation (12 atoms, 64 k-points, 7 steps): 20 s on 4 vCPUs (Intel Xeon).", "r²SCAN relaxation (12 atoms, 243 k-points, 2 steps): 10 s on 16 vCPUs (Intel Xeon).", "r²SCAN single point with band energies, 3 runs (12 atoms, 48 k-points): from 11 s (bands at 17 k-points) to 20 s (bands at 75 k-points) on 4 vCPUs (Intel Xeon), summing to 43 s.", "Together these used 9.1 vCPU-minutes."]}}